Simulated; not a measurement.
{"formula": "Sr2Ni12Ge7", "space_group": "P-6", "property": "electric field gradients and quadrupole couplings", "method": {"name": "r²SCAN", "program": "our DFT code", "known_error": "In our tests on 74 crystals, 83 quadrupole couplings of various elements lay typically 10% from the measured ones, and within 25% four times in five, though small ones can be far off."}, "notes": ["The gradients are for atoms at rest. Vzz is the tensor's principal value of largest size. A coupling is the size of eQVzz/h, for the isotope's tabulated quadrupole moment Q (Stone, IAEA, INDC(NDS)-0833, 2021). A site's number counts its element's sites in the structure's order.", "The gradient at Ni1, Ni2, Ni3 and Ni4 is less sure than the known error says. In our repeats of gradients over 0.3 × 10²¹ V/m² that passed our other checks, our DFT code's and VASP's sizes differed by over a quarter at 17 of 48 sites of Ni and 12 of 44 of Ir, against 4% of all others."], "caution": "Some of these results are doubtful; see the notes after them.", "structure": {"cell": {"a": 9.408, "c": 3.839}, "sites": [["Sr", "1a", 0, 0, 0], ["Sr", "1d", "1/3", "2/3", 0.5], ["Ni", "3j", 0.1201, 0.3807, 0], ["Ni", "3j", 0.3874, 0.1942, 0], ["Ni", "3k", 0.0301, 0.7463, 0.5], ["Ni", "3k", 0.5653, 0.1386, 0.5], ["Ge", "1e", "2/3", "1/3", 0], ["Ge", "3j", 0.0479, 0.5973, 0], ["Ge", "3k", 0.2711, 0.0268, 0.5]], "relaxed_in": "r²SCAN", "starting_structure": "a calculated one from the Alexandria database"}, "values": {"sites": {"Sr1": {"Vzz_1e21_V_per_m2": 3.74, "asymmetry": 0.0, "isotope": "87Sr", "quadrupole_coupling_size_MHz": 27.6, "highest_NQR_line_MHz": 4.6}, "Sr2": {"Vzz_1e21_V_per_m2": -1.52, "asymmetry": 0.0, "isotope": "87Sr", "quadrupole_coupling_size_MHz": 11.2, "highest_NQR_line_MHz": 1.87}, "Ni1": {"Vzz_1e21_V_per_m2": 1.21, "asymmetry": 0.03, "isotope": "61Ni", "quadrupole_coupling_size_MHz": 4.74, "highest_NQR_line_MHz": 2.37}, "Ni2": {"Vzz_1e21_V_per_m2": -1.74, "asymmetry": 0.45, "isotope": "61Ni", "quadrupole_coupling_size_MHz": 6.81, "highest_NQR_line_MHz": 3.52}, "Ni3": {"Vzz_1e21_V_per_m2": -1.71, "asymmetry": 0.14, "isotope": "61Ni", "quadrupole_coupling_size_MHz": 6.68, "highest_NQR_line_MHz": 3.35}, "Ni4": {"Vzz_1e21_V_per_m2": -1.56, "asymmetry": 0.83, "isotope": "61Ni", "quadrupole_coupling_size_MHz": 6.1, "highest_NQR_line_MHz": 3.38}, "Ge1": {"Vzz_1e21_V_per_m2": 0.21, "asymmetry": 0.0, "Vzz_axis": "along c", "isotope": "73Ge", "quadrupole_coupling_size_MHz": 1.0, "highest_NQR_line_MHz": 0.167}, "Ge2": {"Vzz_1e21_V_per_m2": -5.45, "asymmetry": 0.44, "Vzz_axis": "at right angles to c (towards a neighbouring Ni)", "isotope": "73Ge", "quadrupole_coupling_size_MHz": 25.8, "highest_NQR_line_MHz": 4.24}, "Ge3": {"Vzz_1e21_V_per_m2": 5.37, "asymmetry": 0.78, "Vzz_axis": "at right angles to c", "isotope": "73Ge", "quadrupole_coupling_size_MHz": 25.5, "highest_NQR_line_MHz": 4.03}}}, "ground_state": {"method": "r²SCAN", "program": "our DFT code", "energy_above_hull_meV_per_atom": 69, "magnetic_order": "none"}, "notes_on_the_results": {"notes": ["At Ge1, a coarser mesh of k-points changes the gradient by 8%.", "By Löwdin's projections, Ge1's p orbital along the axis of Vzz holds 1.10 electrons, and the two across it 1.01 each on average; Ge2's p orbital along the axis of Vzz holds 1.10 electrons, and the two across it 1.03 each on average; Ge3's p orbital along the axis of Vzz holds 1.03 electrons, and the two across it 1.09 each on average. These counts move charge from anions to cations, so they compare only between sites with like neighbours, and to about 0.03 electron. In our tests an imbalance of under 0.2 electron followed the gradient poorly.", "At Sr1, Sr2, Ni1, Ni2, Ni3 and Ni4, a coarser mesh of k-points may change the gradient by up to a quarter, or by 0.04 × 10²¹ V/m² where it is small.", "Where the asymmetry is near 1, Vzz's sign and axis say little."]}, "run_times": {"this_property": ["Our DFT code, r²SCAN single point with electric field gradients, 2 runs (21 atoms): 45 s (351 k-points) and 1.8 min (833 k-points) on 16 vCPUs (Intel Xeon).", "Our DFT code, r²SCAN single point (21 atoms, 351 k-points): 83 s on 16 vCPUs (Intel Xeon).", "Together these used 63 vCPU-minutes."]}}